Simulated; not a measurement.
{"formula": "NaInTe2", "space_group": "I4/mcm", "property": "relaxed structure and ground state", "method": {"name": "vdW-DF3-opt2", "program": "VASP 6.6.1", "in_general": "The crystal is relaxed with density functional theory in VASP, a plane-wave PAW code, using vdW-DF3-opt2, a nonlocal van der Waals functional, with spin. DFT starts from a learned potential's guess (PET-MAD or PET-OMat) where that lies near the starting structure, and from the starting structure too where the guess goes far. A few collinear magnetic orders are tried wherever a moment survives, and the relaxation keeps the starting symmetry unless such an order lowers it. All this is at 0 K, for perfectly ordered crystals, without zero-point energy, spin–orbit coupling or a Hubbard U. VASP gives the energies, forces and stresses, and our own optimiser moves the atoms and the cell, with the stress corrected for the finite cutoff.", "caveats": ["Spin–orbit coupling, which is left out, may narrow or close this gap. In our tests on 257 tellurides, pooled over methods from PBE and r²SCAN to hybrids and G₀W₀, it took 0.2 eV off the gap in the median, and up to 0.6."]}, "structure": {"cell": {"a": 8.26, "c": 7.187}, "sites": [["Na", "4a", 0, 0, 0.25], ["In", "4b", 0, 0.5, 0.25], ["Te", "8h", 0.1888, 0.6888, 0]], "relaxed_in": "vdW-DF3-opt2", "starting_structure": "a measured one from the Crystallography Open Database", "before_relaxation": {"space_group": "I4/mcm", "cell": {"a": 8.33, "c": 7.27}, "sites": [["Na", "4a", 0, 0, 0.25], ["In", "4b", 0, 0.5, 0.25], ["Te", "8h", 0.18, 0.68, 0]]}}, "values": {"volume_Å3_per_atom": 30.65, "density_g_per_cm3": 5.32, "formation_energy_eV_per_atom": -0.559, "band_gap_eV": 0.46, "least_direct_gap_eV": 0.62, "magnetic_order": "none"}, "measured": ["Measured at an unlisted temperature: a = 8.330 Å and c = 7.270 Å (Zeitschrift für Naturforschung B 27, 1308, 1972; COD 7222839). The relaxed volume is 2.8% smaller. In the measured cell, the relaxed fractional coordinates put every atom within 0.11 Å of its measured place."], "notes_on_the_results": {"notes": ["Relaxed NaInTe₂: space group I4/mcm, 8 atoms in the primitive cell, 30.65 Å³ per atom, 5.32 g/cm³", "Neighbours: Na has 8 Te at 3.50 Å. In has 4 Te at 2.85 Å [InTe₄ tetrahedron, angles 102 to 114°]. Te has 2 In at 2.85 Å (78° apart) and 4 Na at 3.50 Å. The shortest Na–Na distance is 3.59 Å and In–In 3.59 Å.", "Formation energy: −0.559 eV per atom, from bcc Na (space group Im-3m), tetragonal In (space group I4/mmm) and trigonal Te (space group P3_121).", "Magnetism: no moments survive from a start with parallel spins.", "Band gap (vdW-DF3-opt2): 0.46 eV, indirect, from a point near k = (0.2, 0.2, 0) to the zone-boundary point k = (1, 0, 0). The least direct gap is 0.62 eV, at the zone-boundary point k = (1, 0, 0). Spin–orbit coupling, which is left out, may narrow or close this gap. In our tests on 257 tellurides, pooled over methods from PBE and r²SCAN to hybrids and G₀W₀, it took 0.2 eV off the gap in the median, and up to 0.6. Here k is in the reciprocal axes of the conventional cell."]}, "run_times": {"this_calculation": ["VASP, vdW-DF3-opt2 single point (8 atoms, 3×3×3 k-mesh, spin-polarised, light settings): 31 s on 16 vCPUs (AMD EPYC).", "The learned potential PET-OMat, finite-difference Hessian to precondition DFT's relaxation, 2 runs (8 atoms): 7 s each on 4 vCPUs (Intel Xeon).", "VASP, vdW-DF3-opt2 relaxation, 2 runs (8 atoms, 4 steps): 71 s (3×3×3 k-mesh) and 2.1 min (5×5×5 k-mesh) on 16 vCPUs.", "VASP, vdW-DF3-opt2 single point with band energies (8 atoms, 5×5×5 k-mesh, bands at 84 k-points): 98 s on 16 vCPUs (Intel Xeon).", "Together these used 88 vCPU-minutes."]}}